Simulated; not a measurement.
{"material": "amorphous SiO₂/largely crystalline HfO₂ with an oxide layer of 50% Ta and 50% V", "family": "dipole layers between amorphous silica and largely crystalline hafnia", "design": {"dopant": "Ta", "codopant": "V", "share": 50}, "added_cations_1e14_per_cm2": {"Ta": 3.63, "V": 3.63}, "method": "Learned potentials made this structure. NEP89 quenched the two films, and PET-MAD relaxed them, and then, with every mass set to 25 u, melted the middle of the stack at 5000 K, held it at 3200 K for 4.5 ps, cooled it to 1400 K in 9 ps and then to 100 K, and relaxed it. r²SCAN at 500 eV (PAW, Γ point, dipole correction) then relaxed it for up to 12 steps, towards 0.12 eV/Å. Atoms tagged 0 stayed where the potentials put them, and those tagged 2 moved as one body. The undoped stacks' and crystalline oxides' values were calculated beforehand in the DFT code, with the same PAW files. A threshold shift is the vacuum step of a blank, which is the same stack with a layer of HfO₂, less this stack's.", "check_against_measurements": "This method missed its check: for six elements, differences between mean shifts were 0.32 V off, where 0.25 was allowed and predicting no change gives 0.44. That supports a large change's direction, and not its size. The other quantities are unchecked. No measured shift was compared for V.", "limits": "There is no silicon channel, gate metal or fixed charge, and the layer was put at the interface by hand. The potentials have no explicit long-range electrostatics. PET-MAD's energies favour large dipoles more than r²SCAN's do, so it probably exaggerates differences between layers. The slab's free faces can set its gap. The melt's height is fixed by an assumed volume for each oxide, which the added thickness mostly repeats.", "note": "This is one small glass. Its step scatters from glass to glass by 0.6 to 1.2 V, depending on the layer, so only the mean of many is a prediction. A state's shares are as the DFT code divides it among the atoms, and another division would give other shares.", "zero_of_the_shifts": "The blank only adds HfO₂ to HfO₂, which should shift nothing, yet its vacuum step lies 0.26 ± 0.05 V from that of the stack with no layer, for an unknown cause. So the zero of these shifts is unsure by about that much, and those from the blank were mostly more negative than the measured ones.", "threshold_shift_of_all_cells_V": {"mean": -0.324, "standard_error": 0.056, "cells": 124, "mean_from_the_stack_with_no_layer": -0.07}, "r2SCAN": {"vacuum_step_hafnia_less_silica_eV": -1.819, "slab_gap_eV": 2.745, "highest_filled_state_shares": {"O": 0.95, "Si": 0.0, "Hf": 0.02, "Ta": 0.02, "V": 0.01}, "lowest_empty_state_shares": {"O": 0.25, "Si": 0.0, "Hf": 0.02, "Ta": 0.06, "V": 0.67}, "threshold_shift_V": 0.159, "largest_force_left_eV_per_angstrom": 0.119, "dopants": {"Ta": {"effective_coordination_number": 4.92, "oxygen_bond_angstrom": 1.928, "share_of_its_oxygens_on_Si": 0.06, "share_of_its_oxygens_on_Hf": 0.47}, "V": {"effective_coordination_number": 3.72, "oxygen_bond_angstrom": 1.71, "share_of_its_oxygens_on_Si": 0.06, "share_of_its_oxygens_on_Hf": 0.5}}, "Si_O_Si_bridges": 47, "oxygens_on_one_Si": 2, "O_O_bonds": 0}, "structure_from_the_learned_potentials": {"cell_angstrom": [10.5, 10.5, 30.0], "elements": "O O O O O O Si O O O O Si O Si O O O O O O Si Si O O O Si O O Si Si O O Si O O O Si Si O O O Si O Si O Si O O O O O Si Si Si O O Si Si O Si O Si O Si O O O Si O O O Si O Hf Hf O O Hf O Hf Hf O O Hf O O Hf O O O O O Hf Hf Hf O O O O O O Hf O Hf O O O Hf O Hf O Hf Hf Hf O O Hf O O O O O O Hf O O O O O O O O Hf O O O Hf Hf O O Hf Hf O O O O O O O O O O Ta O O O O V V O Ta O O Ta Ta O O O V O V O", "tags": "0111001010010010101010111001010000101100101101000110011100100100110111011222112211222222211111112221222212221112211111212111122211211221212221111111111111111111111111111111", "positions_angstrom": [[5.513, 0.102, 5.569], [9.701, 0.692, 9.914], [10.413, 6.442, 12.133], [6.225, 7.029, 10.3], [1.048, 9.253, 6.332], [4.401, 6.578, 8.457], [4.35, 3.435, 9.682], [0.268, 1.223, 5.528], [5.62, 0.908, 12.484], [9.171, 1.807, 7.514], [7.974, 6.078, 5.399], [4.337, 1.863, 12.207], [6.774, 4.021, 6.378], [9.333, 6.546, 8.141], [8.128, 0.197, 12.036], [2.059, 8.61, 8.646], [9.668, 8.813, 11.089], [5.366, 3.629, 8.459], [9.342, 6.608, 9.747], [2.837, 3.448, 9.019], [5.12, 7.69, 9.358], [8.251, 4.642, 6.178], [4.864, 4.588, 10.723], [7.999, 6.961, 12.107], [4.35, 3.365, 12.868], [6.03, 10.327, 8.583], [4.247, 4.987, 6.415], [6.412, 0.069, 10.116], [10.263, 1.562, 8.666], [2.514, 8.693, 10.182], [8.074, 7.434, 7.586], [4.642, 2.486, 6.16], [9.298, 1.867, 5.894], [9.106, 3.44, 5.456], [0.264, 0.425, 12.328], [2.879, 0.58, 6.068], [6.573, 10.347, 11.726], [1.414, 6.096, 11.692], [4.71, 0.629, 8.042], [7.489, 8.835, 5.473], [3.01, 1.061, 12.734], [4.408, 0.924, 6.452], [1.978, 7.444, 11.04], [1.732, 0.836, 11.754], [7.22, 0.104, 7.529], [5.392, 4.511, 12.268], [5.75, 8.758, 8.346], [9.016, 5.047, 7.567], [2.831, 7.26, 6.512], [1.591, 2.29, 11.077], [2.093, 10.131, 10.74], [1.318, 0.357, 6.448], [1.547, 7.996, 7.238], [1.505, 3.44, 9.956], [0.231, 4.138, 14.735], [1.423, 4.892, 10.635], [7.268, 7.373, 6.153], [4.265, 6.544, 6.835], [6.206, 8.83, 12.197], [5.257, 3.793, 6.847], [1.049, 0.831, 7.985], [6.434, 7.248, 11.894], [5.643, 7.14, 6.193], [7.098, 10.354, 5.917], [4.378, 2.075, 10.583], [4.112, 8.546, 10.287], [0.276, 7.023, 7.521], [9.559, 10.414, 11.342], [5.533, 6.11, 12.67], [0.196, 3.067, 9.111], [8.124, 0.929, 5.256], [9.326, 7.233, 11.246], [2.409, 1.976, 20.604], [0.445, 1.889, 24.314], [0.446, 7.144, 24.312], [5.698, 3.042, 24.735], [2.86, 3.664, 15.171], [7.656, 5.792, 16.88], [9.2, 8.294, 24.737], [9.197, 9.729, 23.208], [0.603, 0.819, 20.623], [9.235, 10.273, 20.946], [2.191, 8.292, 24.738], [7.445, 7.145, 24.317], [7.445, 0.64, 22.727], [3.945, 0.64, 22.725], [2.196, 4.478, 23.215], [5.696, 8.293, 24.744], [9.196, 5.851, 24.686], [3.568, 4.986, 18.795], [5.689, 4.78, 21.143], [1.407, 8.183, 17.379], [5.683, 8.871, 19.069], [2.114, 8.747, 19.272], [7.24, 0.964, 20.607], [9.207, 1.996, 17.608], [7.449, 3.366, 22.921], [3.946, 5.891, 22.73], [0.449, 5.883, 22.732], [7.366, 10.17, 19.026], [0.447, 3.357, 22.923], [3.945, 7.142, 24.316], [5.693, 0.602, 24.682], [2.195, 9.727, 23.207], [2.154, 9.924, 21.079], [0.446, 8.607, 22.914], [2.198, 5.85, 24.687], [5.697, 4.482, 23.211], [7.616, 5.102, 18.824], [3.992, 0.764, 20.613], [5.532, 5.864, 16.986], [5.695, 9.73, 23.213], [9.2, 4.48, 23.214], [7.352, 5.989, 20.608], [4.714, 9.504, 14.371], [9.225, 5.025, 21.019], [1.97, 3.463, 19.192], [5.664, 9.848, 21.031], [2.194, 3.039, 24.743], [5.515, 1.897, 20.343], [3.946, 3.365, 22.926], [3.779, 0.836, 15.868], [2.223, 4.686, 21.045], [4.037, 5.866, 20.638], [7.152, 10.235, 15.02], [9.195, 0.599, 24.681], [3.947, 8.613, 22.928], [0.445, 0.633, 22.729], [5.697, 9.526, 16.895], [8.168, 2.561, 20.163], [7.445, 5.892, 22.733], [0.876, 1.42, 15.623], [9.143, 9.0, 19.256], [9.196, 3.041, 24.74], [5.694, 5.851, 24.685], [0.552, 10.166, 19.015], [7.446, 1.896, 24.31], [0.576, 6.076, 20.645], [7.445, 8.614, 22.926], [2.194, 0.597, 24.679], [3.945, 1.892, 24.311], [9.211, 3.678, 18.927], [0.239, 7.828, 19.8], [0.477, 4.956, 19.057], [3.151, 2.262, 18.044], [9.075, 4.345, 16.864], [6.928, 4.445, 15.422], [3.878, 9.926, 19.095], [8.235, 7.727, 20.428], [7.706, 7.32, 15.415], [2.826, 6.019, 16.218], [9.612, 6.743, 17.468], [2.512, 2.174, 16.271], [7.242, 7.823, 17.953], [3.904, 7.636, 18.22], [0.227, 2.544, 19.744], [2.499, 7.204, 20.531], [7.018, 3.111, 14.424], [5.308, 0.036, 15.39], [0.566, 6.85, 15.163], [7.54, 8.921, 16.283], [9.381, 9.219, 16.828], [6.794, 3.794, 12.742], [1.692, 5.197, 14.808], [9.96, 2.706, 16.093], [5.898, 1.981, 14.932], [2.2, 5.661, 13.055], [8.582, 2.428, 14.728], [0.038, 7.746, 16.546], [1.092, 3.351, 17.209], [3.974, 6.109, 17.467], [5.564, 7.151, 20.173]]}, "structure_after_r2SCAN": {"cell_angstrom": [10.5, 10.5, 30.0], "elements": "O O O O O O Si O O O O Si O Si O O O O O O Si Si O O O Si O O Si Si O O Si O O O Si Si O O O Si O Si O Si O O O O O Si Si Si O O Si Si O Si O Si O Si O O O Si O O O Si O Hf Hf O O Hf O Hf Hf O O Hf O O Hf O O O O O Hf Hf Hf O O O O O O Hf O Hf O O O Hf O Hf O Hf Hf Hf O O Hf O O O O O O Hf O O O O O O O O Hf O O O Hf Hf O O Hf Hf O O O O O O O O O O Ta O O O O V V O Ta O O Ta Ta O O O V O V O", "tags": "0111001010010010101010111001010000101100101101000110011100100100110111011222112211222222211111112221222212221112211111212111122211211221212221111111111111111111111111111111", "positions_angstrom": [[5.513, 0.102, 5.569], [9.711, 0.692, 9.915], [10.402, 6.432, 12.137], [6.236, 7.057, 10.305], [1.048, 9.253, 6.332], [4.401, 6.578, 8.457], [4.351, 3.452, 9.684], [0.268, 1.223, 5.528], [5.659, 0.958, 12.505], [9.171, 1.807, 7.514], [7.974, 6.078, 5.399], [4.364, 1.893, 12.215], [6.774, 4.021, 6.378], [9.333, 6.546, 8.141], [8.145, 0.203, 12.026], [2.059, 8.61, 8.646], [9.669, 8.808, 11.079], [5.366, 3.629, 8.459], [9.334, 6.596, 9.75], [2.837, 3.448, 9.019], [5.12, 7.692, 9.358], [8.251, 4.642, 6.178], [4.865, 4.611, 10.726], [7.988, 6.988, 12.115], [4.39, 3.393, 12.881], [6.03, 10.327, 8.583], [4.247, 4.987, 6.415], [6.399, 0.075, 10.123], [10.263, 1.562, 8.666], [2.516, 8.712, 10.174], [8.074, 7.434, 7.586], [4.642, 2.486, 6.16], [9.298, 1.867, 5.894], [9.106, 3.44, 5.456], [0.294, 0.401, 12.322], [2.879, 0.58, 6.068], [6.582, 10.375, 11.732], [1.416, 6.134, 11.7], [4.71, 0.629, 8.042], [7.489, 8.835, 5.473], [3.035, 1.089, 12.73], [4.408, 0.924, 6.452], [1.915, 7.484, 11.01], [1.756, 0.847, 11.753], [7.22, 0.104, 7.529], [5.396, 4.566, 12.273], [5.75, 8.758, 8.346], [9.016, 5.047, 7.567], [2.831, 7.26, 6.512], [1.589, 2.302, 11.092], [2.132, 10.166, 10.718], [1.318, 0.357, 6.448], [1.547, 7.996, 7.238], [1.509, 3.449, 9.969], [0.389, 4.503, 14.875], [1.465, 4.889, 10.689], [7.268, 7.373, 6.153], [4.265, 6.544, 6.835], [6.19, 8.868, 12.223], [5.257, 3.793, 6.847], [1.049, 0.831, 7.985], [6.424, 7.29, 11.9], [5.643, 7.14, 6.193], [7.098, 10.354, 5.917], [4.396, 2.101, 10.593], [4.107, 8.524, 10.299], [0.276, 7.023, 7.521], [9.576, 10.407, 11.34], [5.489, 6.173, 12.666], [0.204, 3.069, 9.118], [8.124, 0.929, 5.256], [9.319, 7.231, 11.247], [2.511, 2.338, 20.728], [0.545, 2.276, 24.439], [0.546, 7.53, 24.437], [5.798, 3.429, 24.86], [3.029, 4.068, 15.299], [7.773, 6.104, 16.955], [9.3, 8.68, 24.862], [9.297, 10.116, 23.333], [0.703, 1.187, 20.745], [9.341, 10.634, 21.081], [2.291, 8.678, 24.863], [7.545, 7.532, 24.442], [7.545, 1.026, 22.852], [4.045, 1.026, 22.85], [2.296, 4.865, 23.34], [5.796, 8.68, 24.869], [9.296, 6.238, 24.81], [3.655, 5.38, 18.891], [5.792, 5.156, 21.265], [1.525, 8.527, 17.497], [5.795, 9.234, 19.184], [2.213, 9.116, 19.393], [7.345, 1.329, 20.729], [9.355, 2.337, 17.691], [7.549, 3.752, 23.046], [4.046, 6.278, 22.855], [0.549, 6.269, 22.857], [7.48, 10.529, 19.152], [0.547, 3.743, 23.048], [4.045, 7.528, 24.441], [5.793, 0.988, 24.807], [2.295, 10.113, 23.332], [2.253, 10.293, 21.204], [0.546, 8.993, 23.039], [2.299, 6.236, 24.812], [5.797, 4.869, 23.336], [7.758, 5.472, 18.92], [4.097, 1.131, 20.733], [5.656, 6.203, 17.093], [5.795, 10.117, 23.338], [9.3, 4.867, 23.339], [7.464, 6.336, 20.716], [4.752, 9.781, 14.567], [9.331, 5.39, 21.152], [2.09, 3.823, 19.316], [5.766, 10.21, 21.15], [2.294, 3.425, 24.868], [5.622, 2.265, 20.515], [4.046, 3.751, 23.051], [3.986, 1.292, 15.961], [2.329, 5.055, 21.167], [4.146, 6.232, 20.753], [7.244, 10.501, 15.078], [9.295, 0.986, 24.806], [4.047, 9.0, 23.052], [0.545, 1.019, 22.854], [5.84, 9.916, 17.029], [8.278, 2.904, 20.234], [7.545, 6.279, 22.858], [1.066, 1.797, 15.722], [9.25, 9.362, 19.392], [9.296, 3.428, 24.865], [5.794, 6.238, 24.81], [0.66, 10.533, 19.139], [7.546, 2.282, 24.435], [0.683, 6.431, 20.762], [7.545, 9.0, 23.051], [2.294, 0.983, 24.804], [4.045, 2.278, 24.436], [9.337, 4.027, 19.007], [0.342, 8.19, 19.929], [0.582, 5.323, 19.175], [3.304, 2.64, 18.188], [9.202, 4.681, 16.96], [7.075, 4.769, 15.462], [3.982, 10.283, 19.222], [8.318, 8.088, 20.538], [7.844, 7.649, 15.53], [2.974, 6.425, 16.283], [9.743, 7.101, 17.56], [2.682, 2.58, 16.395], [7.363, 8.184, 18.061], [4.052, 8.015, 18.296], [0.344, 2.908, 19.855], [2.612, 7.568, 20.625], [7.188, 3.417, 14.471], [5.44, 0.349, 15.488], [0.707, 7.226, 15.234], [7.675, 9.252, 16.396], [9.513, 9.573, 16.934], [6.838, 3.951, 12.768], [1.826, 5.577, 14.875], [10.12, 3.04, 16.181], [6.102, 2.275, 14.975], [2.267, 5.85, 13.064], [8.775, 2.77, 14.785], [0.167, 8.101, 16.638], [1.23, 3.715, 17.33], [4.094, 6.483, 17.555], [5.669, 7.503, 20.27]]}, "run_times": ["melt and quench of 2 cells with the learned potential PET-MAD, 64 runs (172 atoms): 1,992 to 7,139 s each on 4 vCPUs (AMD EPYC, Intel Xeon).", "r²SCAN relaxation, 128 runs (172 atoms): 123 to 1,000 s each on 16 vCPUs (AMD EPYC, Intel Xeon).", "HSE06 single point, 4 runs (172 atoms): 624 to 1,039 s each on 16 vCPUs (AMD EPYC, Intel Xeon)."]}